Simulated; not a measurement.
{"formula": "C5H9N2O8Y", "space_group": "C222_1", "property": "refractive index and optical absorption", "method": {"name": "r²SCAN+rVV10 by independent particles, moved to HSE06's gap, without excitons, local fields, phonons or spin–orbit coupling", "program": "dft", "known_error": "In our tests on 54 crystals with direct gaps over 1.2 eV, it missed the refractive index measured below the gap by 3% on average, while Abbe numbers were about a quarter too high, and absorption near the edge was often only half the measured."}, "notes": ["The onsets share the error of HSE06's gap. In our tests on 19 crystals other than halides to which it gave over 6 eV, HSE06 missed the measured gap, mostly an edge of absorption, by 0.65 eV on average, and was usually too narrow.", "Coordinates of k are in the reciprocal axes of the conventional cell.", "The remaining notes are on the crystal's structure and ground state.", "The gap in r²SCAN+rVV10 is typically 20 to 30% too narrow, by our tests."], "structure": {"cell": {"a": 6.623, "b": 18.414, "c": 8.37}, "sites": [["N", "8c", 0.1401, 0.0604, 0.3333], ["H", "4a", 0.2567, 0, 0], ["H", "4b", 0, 0.1524, 0.25], ["H", "4b", 0, 0.8132, 0.25], ["H", "8c", 0.1586, 0.0054, 0.3275], ["H", "8c", 0.1954, 0.2101, 0.0503], ["H", "8c", 0.237, 0.0911, 0.3996], ["Y", "4b", 0, 0.3568, 0.25], ["C", "4a", 0.4234, 0, 0], ["C", "4b", 0, 0.0933, 0.25], ["C", "4b", 0, 0.873, 0.25], ["C", "8c", 0.2297, 0.2565, 0.971], ["O", "8c", 0.0141, 0.4495, 0.0699], ["O", "8c", 0.1651, 0.0951, 0.7738], ["O", "8c", 0.1748, 0.3183, 0.0161], ["O", "8c", 0.1787, 0.2559, 0.3426]], "relaxed_in": "r²SCAN+rVV10", "starting_structure": "a measured one from the Crystallography Open Database"}, "values": {"refractive_index_at_long_wavelengths": 1.59, "electronic_permittivity": 2.52, "refractive_index_at_589_nm": 1.6, "refractive_index_at_589_nm_by_polarisation": {"along a": 1.61, "along b": 1.63, "along c": 1.57}, "birefringence_at_long_wavelengths": 0.06, "birefringence_at_589_nm": 0.062, "abbe_number": 51, "onset_of_direct_absorption_at_1_per_μm_eV": 6.45, "onset_above_band_gap_eV": 0.08, "onset_of_direct_absorption_at_10_per_μm_eV": 6.78, "direct_absorption_at_589_nm_per_μm": 0, "efficiency_of_an_ideal_solar_cell_0.5_μm_thick_by_direct_absorption_percent": 0.0}, "ground_state": {"method": "r²SCAN+rVV10", "program": "dft", "energy_above_hull_meV_per_atom": 124, "magnetic_order": "none"}, "notes_on_the_results": {"notes": ["Every transition is moved up by 1.31 eV, which makes the least direct gap 6.44 eV, as in HSE06. The band gap in HSE06 is 6.38 eV, and without phonons nothing is absorbed between the two.", "The transition across r²SCAN+rVV10's least direct gap, at a point near k = (0.4, 0.5, 0), is weak: its Kane energy 2|p|²/m is 0.03 eV, as a mean over polarisations (0.01 along a, 0.02 along b and 0.05 along c). The first transition at that point whose mean Kane energy is 1 eV or more lies 0.72 eV higher.", "Some polarisation reaches 1 per μm at 6.44 eV, and at 6.59 eV all of them do, a spread of 0.15 eV. By axis, it is first reached at 6.59 eV along a, 6.58 eV along b and 6.44 eV along c.", "Up to 13 eV, the mean ε₂, smoothed, has peaks of 2.8 at 7.2 eV, 2.8 at 7.8 eV and 2.9 at 10.7 eV."]}, "run_times": {"this_property": ["HSE06 single point with band energies (50 atoms, 15 k-points, bands at 6 k-points): 2.4 min on 16 vCPUs (Intel Xeon).", "r²SCAN+rVV10 single point with independent-particle optics, 2 runs (50 atoms, 36 k-points): 29 s (1 k-point for the optics, 92 empty bands) and 3.2 min (133 empty bands) on 16 vCPUs (AMD EPYC).", "Together these used 97 vCPU-minutes."]}}